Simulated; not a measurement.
{"formula": "Y2Se3", "space_group": "Fddd", "property": "point defect", "of": {"defect": "Mn on Y's site", "site": ["Y", "16g", 0.125, 0.125, 0.0409]}, "method": {"name": "r²SCAN+rVV10 supercell at one k-point, searched from several starting structures in PBEsol, corrected for its size, and set against HSE06's band edges", "program": "VASP 6.6.1, with our DFT code for the band edges and the permittivity, and pydefect 0.10.1 for the correction", "known_error": "Twenty-nine levels of Ti to Cu, nearly all in tetrahedral semiconductors, were 0.2 eV from measured ones on average, but both in gaps of over 3.5 eV were 0.8 too high; formation energies were 0.5 eV off for Schottky and Frenkel pairs, nearly all in halides, and a like calculation of neutral oxygen vacancies was 0.8 eV off."}, "notes": ["Charges from +4 to −4 were calculated, in a supercell of 60 atoms whose images lie 11.5 Å apart. There, at one mean-value k-point, away from Γ, VASP relaxed 54 defect structures with PBEsol, and then, with r²SCAN+rVV10, the best at each charge that the defect held. A relaxation stops, often at its first step in the second functional, once it is predicted to gain under 4 meV more in the first or 8 meV in the second, and that gain is counted. One that runs out of steps may have up to 50 meV left. The size correction (after Kumagai and Oba) uses a static permittivity of 14.3 to 15.1 by axis. Of two sites it is on the one that is lowest at a charge of +4, by 0.28 eV in PBEsol. Its other charges were started only there, and on another site its levels may differ.", "Only the nearest neighbours are listed, so longer bonds may be left out.", "The remaining notes are on the crystal's structure and ground state.", "The gap in r²SCAN+rVV10 is typically 20 to 30% too narrow, by our tests."], "caution": "Some of these results are doubtful; see the notes after them.", "structure": {"origin_choice": 2, "cell": {"a": 8.176, "b": 11.46, "c": 24.404}, "sites": [["Y", "16g", 0.125, 0.125, 0.0409], ["Y", "16g", 0.125, 0.125, 0.3779], ["Se", "16e", 0.368, 0.125, 0.125], ["Se", "32h", 0.1178, 0.3729, 0.2063]], "relaxed_in": "r²SCAN+rVV10", "starting_structure": "a calculated one from the Materials Project"}, "values": {"host_band_gap_eV": 2.07, "stable_charges": [1, 0, -1], "transition_levels": [{"charges": "+1/0", "above_valence_band_eV": 0.43, "below_conduction_band_eV": 1.64}, {"charges": "0/-1", "above_valence_band_eV": 0.93, "below_conduction_band_eV": 1.15}], "formation_energy_with_fermi_level_at_valence_band_top_eV": {"+1": 0.4, "0": 0.83, "-1": 1.75}, "formation_energy_with_fermi_level_in_mid_gap_eV": 0.72, "growth_for_these_energies": {"favours_the_defect": "most", "chemical_potentials_from_elements_at_0_K_eV": {"Mn": -1.63, "Y": -5.13}, "in_equilibrium_with": ["solid Y₈Se₁₅ (structure by analogy)", "solid MnSe from the Materials Project"]}, "unpaired_electrons": {"+1": 3, "0": 4, "-1": 5}, "capture_of_a_carrier": {"charge_before": 0, "captures": "electron", "zero_phonon_line_eV": 1.15, "relaxation_energy_eV": 0.47, "mean_phonon_energy_meV": 21, "huang_rhys_factor": 22.0, "classical_barrier_to_nonradiative_capture_eV": 0.25, "emission_peak_if_radiative_eV": 0.68, "emission_width_at_300_K_eV": 0.38}}, "ground_state": {"method": "r²SCAN+rVV10", "program": "our DFT code", "energy_above_hull_meV_per_atom": 0, "magnetic_order": "none"}, "notes_on_the_results": {"notes": ["Aligned by the mean electrostatic potential, HSE06's valence-band top lies 0.26 eV below r²SCAN+rVV10's, and its conduction-band bottom 0.16 eV above r²SCAN+rVV10's, whose gap is 1.65 eV with the supercell's settings. Unless it is said below, a deep level stays put while those edges move, so its depth changes by that edge's shift.", "At a charge of +1, with three unpaired electrons and 86% of the atoms' spin on one Mn, it has 6 Se at 2.51 to 2.74 Å, where Y had 6 Se at 2.85 Å. At a charge of 0, with four unpaired electrons and 94% of the atoms' spin on one Mn, it has 6 Se at 2.52 to 2.93 Å, where Y had 6 Se at 2.85 Å. At a charge of −1, with five unpaired electrons and 96% of the atoms' spin on one Mn, it has 6 Se at 2.67 to 3.09 Å, where Y had 6 Se at 2.85 Å, and lies 0.3 Å off the site.", "At a charge of 0 the defect can capture an electron from the conduction-band bottom, which frees 1.15 eV. The atoms then move, by 3.1 amu^½ Å in mass-weighted distance, and give 0.47 eV to phonons, so the emission peaks at 0.68 eV. Of that relaxation, 0.16 eV is the correction for the cell's size, mostly for the ions' polarisation beyond it. The motion and its forces are only those within the cell. By the forces that set off that motion, the phonons' mean energy is 21 meV, and so the Huang–Rhys factor is 22. That makes the band 0.24 eV wide at half its height in the cold, and 0.38 eV at 300 K. The two states' parabolas cross 0.25 eV up, which is the classical barrier to capture without light. Any error in HSE06's gap passes into these energies. Stiff modes rule the phonons' mean energy, so the Huang–Rhys factor is a lower bound. This isn't the light of a transition within Mn's own d or f shells, which wasn't calculated. In our tests in GaN, this method's emission peaks were 0.15 to 0.9 eV too low.", "At a charge of +2 and +1 at least one starting structure didn't settle, or rearranged the whole cell, and is left out. Where Mn has a partly filled d or f shell, its levels are less sure, since r²SCAN misplaces such a shell.", "These numbers aren't settled, and are only for information. With the Fermi level at the valence-band top, the formation energy came out at 4.17 eV at a charge of +4.", "With the Fermi level at the valence-band top, the formation energy is 2.98 eV at a charge of +2. By these runs that charge is never stable, and in a larger cell the defect may not keep it.", "Elemental Mn is taken as antiferromagnetic, body-centred cubic δ-Mn. That came out below α-Mn, the real form at room temperature, in the collinear magnetic orders that we calculated. With the Fermi level less than 0.32 eV below the conduction-band bottom its energy is below zero, so it would form until it had pushed the Fermi level back."]}, "run_times": {"this_property": ["Our DFT code, r²SCAN single point (20 atoms, 25 k-points): 19 s on 4 vCPUs (AMD EPYC).", "Our DFT code, r²SCAN single point (20 atoms, 96 k-points): 13 s on 16 vCPUs (AMD EPYC).", "Our DFT code, r²SCAN single point with band energies (20 atoms, 25 k-points, bands at 33 k-points): 14 s on 16 vCPUs (AMD EPYC).", "Our DFT code, r²SCAN single point with band energies (20 atoms, 25 k-points, bands at 8 k-points): 22 s on 4 vCPUs (AMD EPYC).", "Our DFT code, HSE06 single point with band energies (20 atoms, 25 k-points, bands at 1 k-point): 2.8 min on 32 vCPUs (AMD EPYC).", "Our DFT code, r²SCAN single point with band energies (20 atoms, 32 k-points, bands at 4 k-points): 20 s on 4 vCPUs (AMD EPYC).", "Our DFT code, r²SCAN DFPT Γ-point phonons, permittivity and Born charges with their ground state (20 atoms, 32 k-points, further k-points of its own for the field's response): 2.4 min on 16 vCPUs (AMD EPYC).", "pydefect, finite-size charge corrections, 59 runs: 2 to 3 s each on 4 vCPUs, summing to 2.3 min.", "Its runs, timed or not, include those on the perfect crystal, and any on an element, but not those behind its hull of competing phases."]}}